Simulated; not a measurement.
{"material": "amorphous SiO₂/largely crystalline HfO₂ with an oxide layer of 75% Zr and 25% Hg", "family": "dipole layers between amorphous silica and largely crystalline hafnia", "design": {"dopant": "Zr", "codopant": "Hg", "share": 25}, "added_cations_1e14_per_cm2": {"Hg": 1.81, "Zr": 5.44}, "method": "Learned potentials made this structure. NEP89 quenched the two films, and PET-MAD relaxed them, and then, with every mass set to 25 u, melted the middle of the stack at 5000 K, held it at 3200 K for 4.5 ps, cooled it to 1400 K in 9 ps and then to 100 K, and relaxed it. r²SCAN at 500 eV (PAW, Γ point, dipole correction) then relaxed it for up to 12 steps, towards 0.12 eV/Å. Atoms tagged 0 stayed where the potentials put them, and those tagged 2 moved as one body. The undoped stacks' and crystalline oxides' values were calculated beforehand in the DFT code, with the same PAW files. A threshold shift is the vacuum step of a blank, which is the same stack with a layer of HfO₂, less this stack's.", "check_against_measurements": "This method missed its check: for six elements, differences between mean shifts were 0.32 V off, where 0.25 was allowed and predicting no change gives 0.44. That supports a large change's direction, and not its size. The other quantities are unchecked. No measured shift was compared for Hg. No measured shift was compared for Zr.", "limits": "There is no silicon channel, gate metal or fixed charge, and the layer was put at the interface by hand. The potentials have no explicit long-range electrostatics. PET-MAD's energies favour large dipoles more than r²SCAN's do, so it probably exaggerates differences between layers. The slab's free faces can set its gap. The melt's height is fixed by an assumed volume for each oxide, which the added thickness mostly repeats.", "note": "This is one small glass. Its step scatters from glass to glass by 0.6 to 1.2 V, depending on the layer, so only the mean of many is a prediction. A state's shares are as the DFT code divides it among the atoms, and another division would give other shares.", "zero_of_the_shifts": "The blank only adds HfO₂ to HfO₂, which should shift nothing, yet its vacuum step lies 0.26 ± 0.05 V from that of the stack with no layer, for an unknown cause. So the zero of these shifts is unsure by about that much, and those from the blank were mostly more negative than the measured ones.", "threshold_shift_of_all_cells_V": {"mean": -0.465, "standard_error": 0.078, "cells": 104, "mean_from_the_stack_with_no_layer": -0.166}, "r2SCAN": {"vacuum_step_hafnia_less_silica_eV": -1.652, "slab_gap_eV": 1.196, "highest_filled_state_shares": {"Si": 0.01, "O": 0.93, "Hf": 0.0, "Zr": 0.04, "Hg": 0.02}, "lowest_empty_state_shares": {"Si": 0.02, "O": 0.43, "Hf": 0.0, "Zr": 0.03, "Hg": 0.51}, "threshold_shift_V": -0.042, "largest_force_left_eV_per_angstrom": 2.882, "dopants": {"Hg": {"effective_coordination_number": 1.77, "oxygen_bond_angstrom": 2.04, "share_of_its_oxygens_on_Si": 0.5, "share_of_its_oxygens_on_Hf": 0.25}, "Zr": {"effective_coordination_number": 5.29, "oxygen_bond_angstrom": 2.081, "share_of_its_oxygens_on_Si": 0.42, "share_of_its_oxygens_on_Hf": 0.5}}, "Si_O_Si_bridges": 40, "oxygens_on_one_Si": 16, "O_O_bonds": 0}, "structure_from_the_learned_potentials": {"cell_angstrom": [10.5, 10.5, 29.0], "elements": "Si O O O O O Si O O O O O Si Si O Si O O O Si O O O Si O Si Si Si O O Si Si O Si Si Si O O O Si Si O Si O O Si O O O O O Si O Si O O O O Si O Si O Si O O O O O O O O O O O O O O O Hf Hf O O O O O Hf Hf Hf Hf O O O O O O O Hf O Hf Hf O Hf O Hf Hf O O O O O Hf O O O O O O Hf O O O Hf O O Hf Hf O Hf O O Hf O Hf Hf O Hf O O O O O O Hf Hf Zr O O O Zr O Hg Zr O O O O O Hg O Zr O Zr O O Zr O", "tags": "1101111100111111100001001000011101100010000010000010101010100010111001111112221212212121112122112122222122211121121221121211111222122122111222111111111111111111111111", "positions_angstrom": [[5.352, 1.076, 13.728], [10.325, 2.332, 10.022], [5.498, 1.942, 7.715], [3.362, 7.779, 13.714], [7.203, 4.718, 11.414], [2.624, 6.079, 10.719], [1.97, 6.052, 9.273], [4.718, 5.024, 12.511], [8.62, 5.064, 6.616], [3.021, 6.167, 7.922], [2.996, 3.056, 11.559], [5.483, 6.258, 10.306], [6.195, 7.659, 10.738], [5.61, 4.877, 11.184], [6.159, 8.556, 9.362], [9.899, 9.451, 16.214], [7.754, 7.27, 11.153], [2.45, 4.68, 5.713], [6.457, 4.384, 7.944], [3.416, 8.642, 6.176], [3.221, 0.674, 7.355], [8.27, 5.861, 9.102], [1.993, 8.897, 6.972], [6.089, 3.212, 6.893], [5.706, 7.766, 14.762], [8.752, 9.887, 7.238], [2.376, 6.126, 6.407], [6.188, 8.374, 7.727], [5.011, 3.895, 5.89], [3.912, 1.387, 9.787], [0.221, 3.891, 10.496], [4.309, 2.362, 11.046], [9.232, 0.253, 5.938], [8.229, 5.753, 10.716], [6.671, 4.377, 16.124], [0.744, 7.982, 7.499], [3.233, 3.182, 7.708], [9.786, 8.64, 7.41], [1.017, 7.392, 9.002], [7.53, 5.58, 7.731], [8.826, 3.444, 6.517], [0.48, 1.343, 7.555], [0.002, 1.269, 5.996], [3.533, 9.895, 5.146], [1.081, 4.633, 9.302], [3.462, 3.5, 6.109], [7.404, 2.807, 6.045], [4.726, 8.61, 7.11], [8.807, 0.345, 8.557], [3.287, 2.171, 5.202], [10.388, 0.255, 15.443], [3.953, 1.818, 8.257], [6.98, 1.081, 13.972], [2.821, 0.724, 5.749], [9.635, 5.041, 10.976], [9.991, 2.781, 5.589], [5.217, 3.532, 10.364], [9.069, 2.975, 8.059], [4.835, 8.47, 13.557], [6.768, 6.92, 7.309], [9.789, 1.638, 8.616], [0.836, 6.633, 6.569], [7.918, 2.183, 14.689], [7.237, 9.408, 7.064], [5.095, 1.541, 12.188], [4.795, 10.063, 13.847], [7.018, 3.537, 14.812], [3.229, 7.18, 5.495], [1.272, 0.677, 5.235], [8.819, 5.788, 13.59], [2.184, 2.099, 16.443], [5.487, 8.301, 12.049], [1.001, 5.427, 19.979], [9.009, 5.519, 20.275], [1.427, 3.67, 18.314], [10.163, 5.425, 23.805], [2.106, 5.43, 23.844], [7.674, 3.682, 22.036], [2.571, 1.859, 18.519], [0.958, 0.175, 23.425], [2.853, 5.765, 16.293], [10.2, 3.674, 21.847], [2.107, 8.924, 23.844], [7.726, 5.54, 16.428], [4.908, 5.436, 23.786], [0.005, 0.17, 19.611], [3.538, 8.929, 22.31], [10.489, 3.55, 19.742], [2.453, 5.422, 18.509], [10.07, 1.699, 18.04], [4.909, 1.936, 23.787], [1.434, 7.19, 18.232], [10.2, 7.176, 21.848], [4.949, 7.181, 21.827], [1.112, 8.944, 20.002], [6.396, 2.122, 19.737], [8.791, 5.432, 22.332], [3.884, 3.628, 18.041], [8.79, 1.932, 22.332], [0.958, 7.177, 23.426], [7.676, 7.184, 22.036], [6.199, 0.184, 23.419], [4.908, 8.934, 23.783], [4.801, 7.012, 16.417], [0.96, 3.676, 23.426], [2.42, 0.176, 22.026], [4.948, 3.68, 21.831], [6.394, 8.906, 19.883], [9.062, 7.124, 18.284], [3.971, 6.969, 18.341], [6.2, 3.683, 23.419], [1.192, 1.842, 20.088], [6.378, 7.382, 17.834], [7.348, 5.434, 23.849], [3.886, 2.009, 20.18], [2.422, 3.68, 22.029], [10.163, 8.933, 23.804], [7.867, 8.848, 18.333], [6.3, 5.419, 19.73], [2.11, 1.926, 23.844], [1.593, 0.1, 18.214], [6.2, 7.184, 23.416], [3.74, 5.308, 20.184], [3.849, 8.852, 20.154], [5.277, 7.233, 19.783], [7.914, 5.511, 18.482], [9.022, 1.852, 20.2], [3.539, 1.929, 22.312], [7.35, 1.936, 23.854], [7.672, 0.186, 22.037], [5.121, 3.69, 19.638], [7.348, 8.935, 23.85], [3.538, 5.431, 22.312], [5.434, 0.268, 19.696], [2.42, 7.179, 22.025], [8.79, 8.935, 22.33], [9.021, 8.998, 20.151], [1.264, 6.009, 13.649], [3.307, 8.393, 16.397], [4.947, 0.182, 21.831], [10.168, 1.926, 23.8], [10.198, 0.173, 21.845], [10.487, 7.224, 19.749], [7.982, 2.072, 18.293], [2.657, 8.921, 18.442], [0.353, 8.228, 15.724], [8.298, 1.871, 16.253], [8.314, 8.932, 16.085], [0.081, 2.164, 16.117], [9.362, 2.512, 14.041], [1.384, 10.089, 11.814], [3.536, 3.446, 15.677], [0.115, 4.106, 15.647], [7.072, 0.218, 18.266], [2.516, 3.83, 14.167], [4.67, 2.039, 14.833], [0.801, 3.806, 12.015], [8.305, 7.312, 14.768], [4.087, 0.238, 18.288], [2.703, 4.864, 12.402], [9.035, 3.895, 18.364], [10.241, 4.506, 13.747], [6.602, 3.625, 17.629], [9.752, 9.659, 17.853], [1.955, 7.229, 15.099], [5.184, 4.999, 15.904]]}, "structure_after_r2SCAN": {"cell_angstrom": [10.5, 10.5, 29.0], "elements": "Si O O O O O Si O O O O O Si Si O Si O O O Si O O O Si O Si Si Si O O Si Si O Si Si Si O O O Si Si O Si O O Si O O O O O Si O Si O O O O Si O Si O Si O O O O O O O O O O O O O O O Hf Hf O O O O O Hf Hf Hf Hf O O O O O O O Hf O Hf Hf O Hf O Hf Hf O O O O O Hf O O O O O O Hf O O O Hf O O Hf Hf O Hf O O Hf O Hf Hf O Hf O O O O O O Hf Hf Zr O O O Zr O Hg Zr O O O O O Hg O Zr O Zr O O Zr O", "tags": "1101111100111111100001001000011101100010000010000010101010100010111001111112221212212121112122112122222122211121121221121211111222122122111222111111111111111111111111", "positions_angstrom": [[6.007, 0.988, 13.458], [10.405, 2.301, 9.994], [5.498, 1.942, 7.715], [3.547, 7.89, 13.482], [7.333, 4.644, 11.35], [2.69, 5.942, 10.637], [1.976, 6.039, 9.204], [4.881, 4.987, 12.454], [8.62, 5.064, 6.616], [3.021, 6.167, 7.922], [3.435, 2.513, 12.029], [5.627, 6.214, 10.244], [6.343, 7.624, 10.643], [5.76, 4.845, 11.123], [6.224, 8.561, 9.335], [10.567, 9.464, 15.787], [7.877, 7.227, 11.101], [2.45, 4.68, 5.713], [6.457, 4.384, 7.944], [3.416, 8.642, 6.176], [3.221, 0.674, 7.355], [8.337, 5.808, 9.088], [1.993, 8.897, 6.972], [6.089, 3.212, 6.893], [6.065, 7.712, 14.37], [8.752, 9.887, 7.238], [2.376, 6.126, 6.407], [6.188, 8.374, 7.727], [5.011, 3.895, 5.89], [3.987, 1.351, 9.797], [0.359, 3.85, 10.326], [4.692, 2.142, 11.039], [9.232, 0.253, 5.938], [8.373, 5.699, 10.7], [7.498, 4.23, 15.694], [0.744, 7.982, 7.499], [3.233, 3.182, 7.708], [9.786, 8.64, 7.41], [1.018, 7.366, 9.011], [7.53, 5.58, 7.731], [8.826, 3.444, 6.517], [0.48, 1.343, 7.555], [0.002, 1.269, 5.996], [3.533, 9.895, 5.146], [1.101, 4.627, 9.108], [3.462, 3.5, 6.109], [7.404, 2.807, 6.045], [4.726, 8.61, 7.11], [8.807, 0.345, 8.557], [3.287, 2.171, 5.202], [11.195, 0.227, 14.994], [3.953, 1.818, 8.257], [7.61, 0.862, 13.721], [2.821, 0.724, 5.749], [9.756, 4.879, 10.932], [9.991, 2.781, 5.589], [5.262, 3.509, 10.341], [9.069, 2.975, 8.059], [5.052, 8.493, 13.361], [6.768, 6.92, 7.309], [9.789, 1.638, 8.616], [0.836, 6.633, 6.569], [8.658, 1.982, 14.286], [7.237, 9.408, 7.064], [5.839, 1.289, 11.842], [5.117, 10.111, 13.705], [7.843, 3.405, 14.361], [3.229, 7.18, 5.495], [1.272, 0.677, 5.235], [9.179, 5.934, 13.143], [2.99, 1.967, 16.045], [5.605, 8.38, 11.85], [1.85, 5.323, 19.572], [9.864, 5.38, 19.794], [2.235, 3.538, 17.86], [11.05, 5.271, 23.358], [2.993, 5.276, 23.398], [8.561, 3.528, 21.59], [3.4, 1.67, 18.128], [1.845, 0.021, 22.978], [3.669, 5.523, 15.949], [11.087, 3.52, 21.401], [2.994, 8.77, 23.398], [8.544, 5.408, 15.963], [5.794, 5.282, 23.339], [0.836, 0.028, 19.188], [4.425, 8.775, 21.863], [11.318, 3.417, 19.305], [3.26, 5.28, 18.155], [10.922, 1.568, 17.604], [5.796, 1.782, 23.341], [2.157, 7.0, 17.63], [11.087, 7.022, 21.402], [5.836, 7.027, 21.381], [1.986, 8.748, 19.51], [7.246, 1.992, 19.31], [9.678, 5.278, 21.886], [4.723, 3.464, 17.593], [9.677, 1.778, 21.885], [1.845, 7.023, 22.98], [8.563, 7.03, 21.59], [7.086, 0.03, 22.973], [5.794, 8.78, 23.337], [5.598, 6.84, 16.074], [1.846, 3.522, 22.98], [3.307, 0.022, 21.58], [5.835, 3.526, 21.385], [7.258, 8.753, 19.477], [9.835, 7.016, 17.802], [4.72, 6.86, 17.962], [7.087, 3.529, 22.972], [2.043, 1.705, 19.643], [7.142, 7.312, 17.34], [8.234, 5.28, 23.402], [4.751, 1.841, 19.727], [3.309, 3.526, 21.583], [11.05, 8.778, 23.357], [8.65, 8.742, 17.938], [7.118, 5.286, 19.182], [2.996, 1.772, 23.397], [2.401, -0.045, 17.755], [7.087, 7.03, 22.97], [4.608, 5.138, 19.752], [4.734, 8.733, 19.735], [6.11, 7.109, 19.358], [8.773, 5.358, 18.015], [9.886, 1.692, 19.741], [4.426, 1.775, 21.866], [8.237, 1.782, 23.408], [8.559, 0.032, 21.591], [5.979, 3.541, 19.224], [8.234, 8.781, 23.403], [4.425, 5.277, 21.865], [6.261, 0.124, 19.263], [3.306, 7.025, 21.578], [9.677, 8.781, 21.884], [9.899, 8.846, 19.701], [1.716, 5.777, 13.548], [3.978, 8.213, 16.032], [5.834, 0.028, 21.384], [11.054, 1.772, 23.354], [11.085, 0.018, 21.398], [11.277, 7.078, 19.272], [8.788, 1.909, 17.865], [3.474, 8.789, 18.071], [0.91, 8.195, 15.268], [9.146, 1.697, 15.81], [8.968, 9.049, 15.635], [0.922, 2.158, 15.8], [9.978, 2.364, 13.431], [2.508, 11.842, 13.347], [4.299, 3.487, 15.46], [0.506, 4.068, 15.279], [7.837, 0.09, 17.836], [2.831, 3.622, 14.055], [5.356, 2.148, 14.384], [1.193, 3.776, 11.729], [8.892, 7.452, 14.376], [4.898, 0.061, 17.853], [2.872, 4.772, 12.274], [9.858, 3.731, 17.917], [10.458, 4.448, 13.418], [7.424, 3.421, 17.142], [10.496, 9.614, 17.412], [2.522, 7.11, 15.077], [6.024, 4.885, 15.485]]}, "run_times": ["melt and quench of 2 cells with the learned potential PET-MAD, 64 runs (166 atoms): 2,075 to 6,027 s each on 4 vCPUs (AMD EPYC, Intel Xeon).", "r²SCAN relaxation, 120 runs (166 atoms): 161 to 1,134 s each on 16 vCPUs (AMD EPYC, Intel Xeon).", "HSE06 single point, 3 runs (166 atoms): 475 to 554 s each on 16 vCPUs (AMD EPYC)."]}